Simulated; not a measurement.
{"formula": "BN", "space_group": "F-43m", "property": "the electronic and static permittivities, Born charges and optical vibrations at Γ", "method": {"name": "the dielectric response, starting from the crystal as relaxed in RPBE", "program": "our DFT code", "run_in": "RPBE", "as_run": ["Our DFT code calculated the response to a field and the vibrations at Γ by perturbation theory in RPBE, for the relaxed crystal."], "by_quantity": ["birefringence: RPBE, of the electrons alone, at long wavelengths; in size", "refractive index: RPBE, of the electrons alone, at long wavelengths"], "in_general": "Perturbation theory gives the electronic permittivity and, except in most magnets, the Born charges. Where it can't take the ground state's functional, another stands in. Harmonic vibrations give the ions' part. Against measurements, r²SCAN's electronic permittivity was typically 5% off (HSE06's 2%), at worst 31% high or 66% low, and the top frequency 3%. Across 120 crystals, r²SCAN's static permittivity was typically 4% off below 20, and 21% above. Our DFT code gives the electrons' response and force constants. A repeat uses VASP. Our own scripts take slopes where runs give only forces or Berry phases, impose symmetry and sum rules, find the modes, and apply Gonze and Lee's formulas."}, "notes": ["Our DFT code calculated the response to a field and the vibrations at Γ by perturbation theory in RPBE, for the relaxed crystal."], "structure": {"cell": {"a": 3.644}, "sites": [["B", "4a", 0, 0, 0], ["N", "4c", 0.25, 0.25, 0.25]], "relaxed_in": "RPBE", "starting_structure": "a measured one from the Crystallography Open Database"}, "values": {"electronic_permittivity": 4.64, "static_permittivity": 7.1, "refractive_index": 2.153, "birefringence": 0, "lowest_optical_vibration_at_Γ_in_cm⁻¹": 1012, "highest_vibration_at_Γ_without_the_longitudinal_shift_in_cm⁻¹": 1012, "highest_vibration_at_Γ_with_the_longitudinal_shift_in_cm⁻¹": 1249}, "notes_on_the_results": {"notes": ["Electronic permittivity ε∞, with the ions held: 4.64. Well below the gap and above the vibrations, the mean gives a refractive index of 2.153.", "Born charges in e, as means over directions: B +1.93, N −1.93.", "Static permittivity, with the ions free and the cell held: 7.07. The ions' part comes from the vibration at 1012 cm⁻¹, whose kinetic energy is 56% B and 44% N.", "Optical vibrations at Γ, without the longitudinal shift, in cm⁻¹: 1012* (×3). Those marked * are infrared-active. With the field that a long polar wave brings, the highest frequency in any direction is 1249 cm⁻¹."]}, "run_times": {"this_calculation": ["Our DFT code, RPBE DFPT Γ-point phonons, permittivity and Born charges with their ground state (2 atoms, 9×9×9 k-mesh, 10×10×10 k-mesh for the field's response in a reduced basis): 4 s on 4 vCPUs (Intel Xeon)."]}}